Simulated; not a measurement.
{"material": "amorphous CaO on Si", "family": "amorphous insulators on silicon, germanium and other cubic channels", "design": {"channel": "Si", "host": "Ca", "guest": null, "share": 0.2, "nitrogen": 0}, "what": "one periodic stack of amorphous CaO and Si(001), with two interfaces", "formula": "Ca62O78Si88", "method": "A stack is periodic, with two abrupt interfaces on Si(001), and has no native oxide, interlayer, hydrogen or fixed charge. The insulator has just enough extra anions to take the electrons of the faces' cut bonds. The insulator was melted and quenched between the faces by the learned potential PET-MAD, with every mass set to 25 u, under restraints that keep the channel whole, its back bonds free of anions, the anions apart and the film unpolarised. Then r²SCAN relaxed it for up to about eight steps at one k-point, with the channel's inner planes held, and lined up the two sides by the potentials at their atoms. The insulator's edges are medians over 6 cells of the glass alone, which PET-MAD quenched and r²SCAN relaxed. They are from PBE0 with 1/ε∞ of exact exchange, in one snapshot of PET-MAD's zero-point and 300 K vibrations. The channel's edges are HSE06's at r²SCAN's lattice, with the valence edge raised as spin–orbit coupling raises r²SCAN's. The code is our DFT code, but for the channel's lattice and spin–orbit shift and the glass's ε∞, which are VASP's.", "check_against_measurements": {"summary": "This method failed its check, against internal photoemission from one group on 12 channels and photoemission from seven groups on silicon. Between channels, a change in the insulator's conduction edge over the channel's valence edge was 0.68 eV off (root mean square), where 0.5 was allowed and predicting no change gives 0.70. A change of insulator was 0.69 eV off for electrons, against 0.64, and 0.87 for holes, against 0.92. Without silica, both were about twice as far off as predicting no change. Against internal photoemission, the conduction edges of insulators other than silica lay 0.5 eV too low on silicon, on average, and 0.5 eV too high on germanium. Barriers for holes were 0.7 eV too high on average, and Al₂O₃'s and HfO₂'s on silicon 0.9 to 2.3 eV too high. Nine of the alloy channels weren't compared, SiGe among them. The channel's gap, which the barrier for electrons subtracts, is unchecked, as are the density, the permittivity and the bonds.", "properties": {}}, "caveats": ["The potential feels no long-range field, and it sets where the ions near the interface end up, and so the interface's dipole. Melting eight pairs again in r²SCAN moved their mean barriers by up to 0.7 eV, and the standard errors leave that out.", "A stack has a gap if r²SCAN gives it over 0.3 eV at its one k-point. The others are averaged in, and the mean is unsound if they are the majority.", "By our own rule, a cell is partly crystallised if its cations' strongest Bragg peak is over half a perfect crystal's. Glassy ones have 0.15 to 0.4 of it, and some lie between.", "The hybrid's gaps of these glasses can miss those of real films by about 2 eV either way. Silica's is 9.9 eV against a measured 8.9 (Afanas'ev and Stesmans, 2000)."], "this_stack": {"electron_barrier_ev": 0.793, "hole_barrier_ev": 2.857, "r2scan_gap_at_one_k_point_ev": 0.018}, "mean_of_all_stacks": {"electron_barrier_ev": 1.074, "hole_barrier_ev": 2.576, "percent_with_a_gap": 90.0}, "partly_crystallised": false, "strongest_bragg_peak_of_the_cations": 0.262, "mean_atom_of_the_channel_faces": {"bonds_to_insulator_anions": 2.125, "bonds_to_insulator_cations": 0.062, "bonds_along_the_face": 0.0, "share_with_under_four_bonds": 0.0}, "largest_force_left_ev_angstrom": 0.039, "quench_ps": 13.8, "structure_from_learned_potential": {"lattice_angstrom": [[10.88, 0.0, 0.0], [0.0, 10.88, 0.0], [0.0, 0.0, 36.159]], "sites_fractional": [["Si", 0.9927, 0.974, 0.3781], ["Si", 0.2812, 0.2738, 0.3775], ["Si", 0.024, 0.5204, 0.3795], ["Si", 0.2312, 0.7216, 0.3791], ["Si", 0.5278, 0.0214, 0.3789], ["Si", 0.7039, 0.2605, 0.3823], ["Si", 0.4839, 0.4902, 0.371], ["Si", 0.7782, 0.779, 0.3776], ["Si", 0.1307, 0.3777, 0.3413], ["Si", 0.3798, 0.1239, 0.3407], ["Si", 0.1304, 0.8669, 0.3407], ["Si", 0.3692, 0.6283, 0.3377], ["Si", 0.6216, 0.3772, 0.3353], ["Si", 0.8951, 0.1217, 0.3409], ["Si", 0.6312, 0.8798, 0.3403], ["Si", 0.8791, 0.6262, 0.3415], ["Si", 0.0064, 0.2532, 0.3019], ["Si", 0.2509, 0.9991, 0.3027], ["Si", 0.0011, 0.7496, 0.3016], ["Si", 0.2492, 0.4999, 0.3005], ["Si", 0.4979, 0.2472, 0.3], ["Si", 0.7538, 0.0061, 0.3022], ["Si", 0.5022, 0.7539, 0.3022], ["Si", 0.7548, 0.5036, 0.3015], ["Si", 0.125, 0.125, 0.2633], ["Si", 0.375, 0.375, 0.2633], ["Si", 0.125, 0.625, 0.2633], ["Si", 0.375, 0.875, 0.2633], ["Si", 0.625, 0.125, 0.2633], ["Si", 0.875, 0.375, 0.2633], ["Si", 0.625, 0.625, 0.2633], ["Si", 0.875, 0.875, 0.2633], ["Si", 0.0, 0.0, 0.2257], ["Si", 0.25, 0.25, 0.2257], ["Si", 0.0, 0.5, 0.2257], ["Si", 0.25, 0.75, 0.2257], ["Si", 0.5, 0.0, 0.2257], ["Si", 0.75, 0.25, 0.2257], ["Si", 0.5, 0.5, 0.2257], ["Si", 0.75, 0.75, 0.2257], ["Si", 0.125, 0.375, 0.188], ["Si", 0.375, 0.125, 0.188], ["Si", 0.125, 0.875, 0.188], ["Si", 0.375, 0.625, 0.188], ["Si", 0.625, 0.375, 0.188], ["Si", 0.875, 0.125, 0.188], ["Si", 0.625, 0.875, 0.188], ["Si", 0.875, 0.625, 0.188], ["Si", 0.0, 0.25, 0.1504], ["Si", 0.25, 0.0, 0.1504], ["Si", 0.0, 0.75, 0.1504], ["Si", 0.25, 0.5, 0.1504], ["Si", 0.5, 0.25, 0.1504], ["Si", 0.75, 0.0, 0.1504], ["Si", 0.5, 0.75, 0.1504], ["Si", 0.75, 0.5, 0.1504], ["Si", 0.125, 0.125, 0.1128], ["Si", 0.375, 0.375, 0.1128], ["Si", 0.125, 0.625, 0.1128], ["Si", 0.375, 0.875, 0.1128], ["Si", 0.625, 0.125, 0.1128], ["Si", 0.875, 0.375, 0.1128], ["Si", 0.625, 0.625, 0.1128], ["Si", 0.875, 0.875, 0.1128], ["Si", 0.0018, 0.9952, 0.0744], ["Si", 0.2516, 0.2526, 0.0744], ["Si", 0.9975, 0.5013, 0.0743], ["Si", 0.2468, 0.7522, 0.0751], ["Si", 0.4997, 0.0021, 0.0773], ["Si", 0.7526, 0.2506, 0.0748], ["Si", 0.4993, 0.501, 0.0748], ["Si", 0.7538, 0.7456, 0.0741], ["Si", 0.1211, 0.3765, 0.0362], ["Si", 0.3812, 0.1244, 0.0387], ["Si", 0.1288, 0.8764, 0.0349], ["Si", 0.37, 0.6257, 0.0379], ["Si", 0.631, 0.3819, 0.0379], ["Si", 0.8742, 0.1181, 0.0374], ["Si", 0.6184, 0.873, 0.041], ["Si", 0.877, 0.6222, 0.0338], ["Si", 0.0367, 0.2102, 0.0014], ["Si", 0.2605, 0.005, 0.9977], ["Si", 0.0202, 0.7366, 0.9969], ["Si", 0.2252, 0.5243, 0.9995], ["Si", 0.5216, 0.2373, 0.0033], ["Si", 0.7164, 0.0121, 0.0026], ["Si", 0.4706, 0.78, 0.004], ["Si", 0.7648, 0.4813, 0.9948], ["Ca", 0.0356, 0.6078, 0.4701], ["Ca", 0.3343, 0.1252, 0.5757], ["O", 0.7018, 0.5525, 0.9601], ["O", 0.1088, 0.7165, 0.7038], ["Ca", 0.745, 0.7573, 0.9513], ["Ca", 0.509, 0.7496, 0.4271], ["O", 0.7128, 0.2601, 0.5074], ["Ca", 0.4907, 0.5306, 0.9464], ["O", 0.79, 0.0755, 0.593], ["Ca", 0.5182, 0.41, 0.6099], ["O", 0.4171, 0.2259, 0.6251], ["Ca", 0.6908, 0.9577, 0.7032], ["O", 0.9311, 0.8795, 0.7569], ["O", 0.2332, 0.0005, 0.6823], ["O", 0.4802, 0.0232, 0.8942], ["O", 0.5222, 0.057, 0.5466], ["Ca", 0.8107, 0.8859, 0.611], ["Ca", 0.5579, 0.6232, 0.5213], ["Ca", 0.7803, 0.7996, 0.4756], ["O", 0.8045, 0.0013, 0.4842], ["Ca", 0.797, 0.4264, 0.5268], ["O", 0.4799, 0.1879, 0.4717], ["Ca", 0.6888, 0.1505, 0.4569], ["Ca", 0.7645, 0.42, 0.9072], ["Ca", 0.6816, 0.9903, 0.8929], ["O", 0.4794, 0.965, 0.4181], ["Ca", 0.281, 0.0738, 0.8791], ["Ca", 0.0707, 0.9563, 0.9246], ["O", 0.7228, 0.7315, 0.4169], ["Ca", 0.0499, 0.9247, 0.7065], ["Ca", 0.9907, 0.6998, 0.648], ["O", 0.109, 0.7696, 0.5927], ["O", 0.6291, 0.1302, 0.3909], ["Ca", 0.0705, 0.727, 0.7677], ["Ca", 0.7618, 0.5278, 0.4284], ["Ca", 0.2163, 0.8312, 0.5303], ["Ca", 0.5246, 0.23, 0.907], ["O", 0.8417, 0.3748, 0.9745], ["O", 0.121, 0.1651, 0.5976], ["Ca", 0.0821, 0.4931, 0.7087], ["O", 0.5322, 0.7366, 0.9656], ["Ca", 0.283, 0.5364, 0.785], ["Ca", 0.6045, 0.7072, 0.663], ["Ca", 0.7986, 0.691, 0.7525], ["Ca", 0.3057, 0.7611, 0.7195], ["O", 0.8479, 0.2153, 0.3771], ["O", 0.9678, 0.4645, 0.4182], ["O", 0.5708, 0.4442, 0.892], ["O", 0.2635, 0.755, 0.7837], ["Ca", 0.2993, 0.7058, 0.6073], ["O", 0.8438, 0.6848, 0.6013], ["O", 0.2112, 0.8393, 0.8998], ["Ca", 0.347, 0.1835, 0.6853], ["Ca", 0.6896, 0.452, 0.8109], ["O", 0.2529, 0.0348, 0.9522], ["O", 0.2771, 0.4767, 0.9598], ["Ca", 0.7942, 0.4888, 0.6144], ["Ca", 0.2201, 0.3366, 0.6203], ["O", 0.2357, 0.2216, 0.4176], ["O", 0.5883, 0.5085, 0.6588], ["O", 0.7399, 0.2039, 0.903], ["Ca", 0.0229, 0.2505, 0.4252], ["O", 0.6439, 0.7728, 0.7213], ["O", 0.6147, 0.8942, 0.6325], ["O", 0.124, 0.6247, 0.3956], ["O", 0.885, 0.8767, 0.3918], ["O", 0.372, 0.5743, 0.7324], ["Ca", 0.4894, 0.3743, 0.4444], ["Ca", 0.6208, 0.1351, 0.6312], ["O", 0.2968, 0.7785, 0.4153], ["O", 0.0251, 0.2048, 0.9561], ["O", 0.6986, 0.3284, 0.4223], ["O", 0.33, 0.5013, 0.6069], ["Ca", 0.995, 0.9592, 0.8167], ["O", 0.6931, 0.7785, 0.8932], ["O", 0.2951, 0.2927, 0.5399], ["Ca", 0.7373, 0.4187, 0.6937], ["O", 0.6284, 0.1335, 0.9912], ["O", 0.3885, 0.7164, 0.5494], ["O", 0.3682, 0.8817, 0.9907], ["O", 0.1267, 0.632, 0.9847], ["O", 0.8224, 0.5888, 0.486], ["Ca", 0.4152, 0.9364, 0.6564], ["O", 0.4689, 0.5192, 0.8155], ["Ca", 0.7322, 0.0864, 0.5366], ["O", 0.0573, 0.2092, 0.4845], ["O", 0.9684, 0.7896, 0.9582], ["Ca", 0.2188, 0.7476, 0.8447], ["Ca", 0.3817, 0.5161, 0.6751], ["Ca", 0.1301, 0.97, 0.622], ["Ca", 0.5073, 0.8766, 0.5746], ["Ca", 0.8191, 0.1848, 0.9569], ["O", 0.4572, 0.4722, 0.4957], ["O", 0.1842, 0.548, 0.8582], ["O", 0.109, 0.5238, 0.521], ["O", 0.7448, 0.292, 0.6428], ["O", 0.0741, 0.5222, 0.771], ["O", 0.3943, 0.6467, 0.9005], ["O", 0.3869, 0.3809, 0.3879], ["Ca", 0.544, 0.6221, 0.7624], ["Ca", 0.006, 0.525, 0.8297], ["O", 0.9084, 0.5231, 0.6736], ["O", 0.8225, 0.9974, 0.8459], ["O", 0.575, 0.7953, 0.4856], ["Ca", 0.5614, 0.6443, 0.8632], ["O", 0.2318, 0.3644, 0.6812], ["Ca", 0.0789, 0.3153, 0.5383], ["Ca", 0.3658, 0.4493, 0.8674], ["Ca", 0.9127, 0.2193, 0.6123], ["O", 0.3975, 0.7307, 0.663], ["O", 0.7036, 0.6613, 0.8107], ["O", 0.5453, 0.5451, 0.4088], ["Ca", 0.52, 0.2949, 0.5254], ["Ca", 0.3055, 0.5065, 0.5385], ["Ca", 0.4035, 0.8575, 0.9253], ["O", 0.9254, 0.388, 0.5751], ["O", 0.4676, 0.2948, 0.9654], ["Ca", 0.8118, 0.7879, 0.844], ["O", 0.0748, 0.0686, 0.8665], ["O", 0.9436, 0.9104, 0.6564], ["O", 0.3285, 0.9309, 0.5989], ["O", 0.0279, 0.7938, 0.5023], ["Ca", 0.2617, 0.984, 0.4208], ["O", 0.011, 0.7499, 0.8293], ["O", 0.5349, 0.0753, 0.689], ["Ca", 0.0134, 0.0001, 0.4808], ["Ca", 0.4725, 0.9822, 0.4874], ["Ca", 0.1958, 0.6325, 0.9183], ["O", 0.2601, 0.9866, 0.4867], ["Ca", 0.985, 0.6616, 0.5546], ["O", 0.8544, 0.3978, 0.8502], ["Ca", 0.2525, 0.261, 0.9502], ["Ca", 0.2678, 0.1993, 0.4825], ["O", 0.6321, 0.4686, 0.5625], ["O", 0.3254, 0.2648, 0.8932], ["Ca", 0.8965, 0.1868, 0.8619], ["O", 0.7592, 0.9704, 0.9611], ["O", 0.0491, 0.0313, 0.4165], ["O", 0.156, 0.1252, 0.0089], ["O", 0.7084, 0.4963, 0.751]]}, "structure_after_r2scan": {"lattice_angstrom": [[10.88, 0.0, 0.0], [0.0, 10.88, 0.0], [0.0, 0.0, 36.159]], "sites_fractional": [["Si", 0.9884, 0.9706, 0.3766], ["Si", 0.2751, 0.2715, 0.3762], ["Si", 0.0211, 0.5179, 0.3778], ["Si", 0.2297, 0.7188, 0.3773], ["Si", 0.5228, 0.0169, 0.3775], ["Si", 0.6997, 0.255, 0.3816], ["Si", 0.4799, 0.4861, 0.3706], ["Si", 0.773, 0.7757, 0.3769], ["Si", 0.1278, 0.3762, 0.34], ["Si", 0.3763, 0.1219, 0.3402], ["Si", 0.1285, 0.8651, 0.3394], ["Si", 0.369, 0.6261, 0.3366], ["Si", 0.6195, 0.3749, 0.3348], ["Si", 0.8934, 0.1194, 0.3394], ["Si", 0.6285, 0.8775, 0.3394], ["Si", 0.8759, 0.6248, 0.3409], ["Si", 0.0045, 0.252, 0.3009], ["Si", 0.2495, 0.998, 0.3018], ["Si", 0.9984, 0.7476, 0.3008], ["Si", 0.2479, 0.4982, 0.2996], ["Si", 0.4959, 0.2448, 0.2996], ["Si", 0.7522, 0.0049, 0.3015], ["Si", 0.5014, 0.7525, 0.3012], ["Si", 0.7531, 0.5019, 0.301], ["Si", 0.125, 0.125, 0.2633], ["Si", 0.375, 0.375, 0.2633], ["Si", 0.125, 0.625, 0.2633], ["Si", 0.375, 0.875, 0.2633], ["Si", 0.625, 0.125, 0.2633], ["Si", 0.875, 0.375, 0.2633], ["Si", 0.625, 0.625, 0.2633], ["Si", 0.875, 0.875, 0.2633], ["Si", 0.0, 0.0, 0.2257], ["Si", 0.25, 0.25, 0.2257], ["Si", 0.0, 0.5, 0.2257], ["Si", 0.25, 0.75, 0.2257], ["Si", 0.5, 0.0, 0.2257], ["Si", 0.75, 0.25, 0.2257], ["Si", 0.5, 0.5, 0.2257], ["Si", 0.75, 0.75, 0.2257], ["Si", 0.125, 0.375, 0.188], ["Si", 0.375, 0.125, 0.188], ["Si", 0.125, 0.875, 0.188], ["Si", 0.375, 0.625, 0.188], ["Si", 0.625, 0.375, 0.188], ["Si", 0.875, 0.125, 0.188], ["Si", 0.625, 0.875, 0.188], ["Si", 0.875, 0.625, 0.188], ["Si", 0.0, 0.25, 0.1504], ["Si", 0.25, 0.0, 0.1504], ["Si", 0.0, 0.75, 0.1504], ["Si", 0.25, 0.5, 0.1504], ["Si", 0.5, 0.25, 0.1504], ["Si", 0.75, 0.0, 0.1504], ["Si", 0.5, 0.75, 0.1504], ["Si", 0.75, 0.5, 0.1504], ["Si", 0.125, 0.125, 0.1128], ["Si", 0.375, 0.375, 0.1128], ["Si", 0.125, 0.625, 0.1128], ["Si", 0.375, 0.875, 0.1128], ["Si", 0.625, 0.125, 0.1128], ["Si", 0.875, 0.375, 0.1128], ["Si", 0.625, 0.625, 0.1128], ["Si", 0.875, 0.875, 0.1128], ["Si", 0.0005, 0.9961, 0.0745], ["Si", 0.2496, 0.2532, 0.0743], ["Si", 0.9958, 0.5023, 0.0742], ["Si", 0.2459, 0.7528, 0.0746], ["Si", 0.499, 0.003, 0.0772], ["Si", 0.7505, 0.2519, 0.0747], ["Si", 0.4987, 0.5015, 0.0744], ["Si", 0.752, 0.7463, 0.0741], ["Si", 0.1168, 0.3758, 0.0359], ["Si", 0.3778, 0.1238, 0.0388], ["Si", 0.1257, 0.8775, 0.0346], ["Si", 0.3687, 0.6252, 0.0369], ["Si", 0.6285, 0.3813, 0.0369], ["Si", 0.8693, 0.1168, 0.0374], ["Si", 0.6158, 0.8717, 0.0406], ["Si", 0.8725, 0.6222, 0.0336], ["Si", 0.0302, 0.2083, 0.0012], ["Si", 0.2572, 0.0059, 0.9975], ["Si", 0.0145, 0.737, 0.9973], ["Si", 0.2195, 0.5248, 0.9993], ["Si", 0.5176, 0.2358, 0.0032], ["Si", 0.7127, 0.0104, 0.0018], ["Si", 0.4672, 0.7825, 0.0027], ["Si", 0.76, 0.4844, 0.9937], ["Ca", 0.0195, 0.5943, 0.4731], ["Ca", 0.3183, 0.1124, 0.5762], ["O", 0.6918, 0.5568, 0.9596], ["O", 0.0811, 0.7199, 0.7044], ["Ca", 0.7371, 0.7604, 0.948], ["Ca", 0.503, 0.7438, 0.4274], ["O", 0.6978, 0.2457, 0.5074], ["Ca", 0.4795, 0.5351, 0.9473], ["O", 0.775, 0.0612, 0.5932], ["Ca", 0.5022, 0.3845, 0.6134], ["O", 0.4014, 0.1962, 0.6289], ["Ca", 0.6911, 0.9335, 0.7273], ["O", 0.8941, 0.9176, 0.7522], ["O", 0.22, 0.9897, 0.6798], ["O", 0.4635, 0.0293, 0.8919], ["O", 0.5031, 0.0508, 0.544], ["Ca", 0.789, 0.8705, 0.6113], ["Ca", 0.5365, 0.6062, 0.5215], ["Ca", 0.7696, 0.7873, 0.4779], ["O", 0.793, 0.9898, 0.484], ["Ca", 0.777, 0.4135, 0.527], ["O", 0.4674, 0.1776, 0.4695], ["Ca", 0.6786, 0.1395, 0.4564], ["Ca", 0.7487, 0.4228, 0.9078], ["Ca", 0.6659, 0.9973, 0.8914], ["O", 0.4754, 0.9586, 0.4167], ["Ca", 0.2604, 0.081, 0.8803], ["Ca", 0.0554, 0.9623, 0.9274], ["O", 0.7184, 0.7283, 0.4165], ["Ca", 0.0267, 0.9427, 0.7039], ["Ca", 0.9684, 0.6912, 0.6519], ["O", 0.0961, 0.7465, 0.5936], ["O", 0.625, 0.1249, 0.3895], ["Ca", 0.0225, 0.7494, 0.7653], ["Ca", 0.7559, 0.5213, 0.4267], ["Ca", 0.1973, 0.8166, 0.5336], ["Ca", 0.5082, 0.2353, 0.9057], ["O", 0.8381, 0.382, 0.9716], ["O", 0.1003, 0.1568, 0.5966], ["Ca", 0.0633, 0.4877, 0.7131], ["O", 0.5277, 0.7438, 0.9635], ["Ca", 0.2496, 0.5656, 0.79], ["Ca", 0.5864, 0.7024, 0.6651], ["Ca", 0.7956, 0.5996, 0.7456], ["Ca", 0.2752, 0.7682, 0.72], ["O", 0.8436, 0.2108, 0.3753], ["O", 0.9644, 0.4623, 0.4166], ["O", 0.5556, 0.4451, 0.8894], ["O", 0.2155, 0.772, 0.7826], ["Ca", 0.2864, 0.6854, 0.6083], ["O", 0.8269, 0.6688, 0.6035], ["O", 0.1957, 0.8449, 0.9012], ["Ca", 0.3373, 0.1617, 0.691], ["Ca", 0.659, 0.4317, 0.8158], ["O", 0.2476, 0.0362, 0.9519], ["O", 0.2688, 0.4774, 0.9591], ["Ca", 0.7616, 0.4791, 0.614], ["Ca", 0.2078, 0.3136, 0.6263], ["O", 0.2264, 0.2203, 0.4161], ["O", 0.5673, 0.4999, 0.6599], ["O", 0.7238, 0.2081, 0.9036], ["Ca", 0.0145, 0.2462, 0.4248], ["O", 0.6467, 0.7388, 0.7238], ["O", 0.5846, 0.8697, 0.623], ["O", 0.1231, 0.6211, 0.3927], ["O", 0.8799, 0.8745, 0.3898], ["O", 0.3413, 0.5815, 0.736], ["Ca", 0.4814, 0.3646, 0.4439], ["Ca", 0.6101, 0.1055, 0.6359], ["O", 0.2943, 0.7752, 0.4137], ["O", 0.0139, 0.1961, 0.9561], ["O", 0.6955, 0.3202, 0.422], ["O", 0.312, 0.4783, 0.6085], ["Ca", 0.9627, 0.9848, 0.8128], ["O", 0.6788, 0.7855, 0.8889], ["O", 0.2817, 0.2743, 0.5391], ["Ca", 0.704, 0.3883, 0.6939], ["O", 0.6226, 0.1306, 0.9904], ["O", 0.3654, 0.693, 0.5483], ["O", 0.3622, 0.8821, 0.9898], ["O", 0.122, 0.6337, 0.9849], ["O", 0.8079, 0.5737, 0.4851], ["Ca", 0.4016, 0.9239, 0.6532], ["O", 0.4361, 0.5323, 0.8173], ["Ca", 0.716, 0.0715, 0.5369], ["O", 0.0438, 0.2001, 0.484], ["O", 0.9622, 0.787, 0.958], ["Ca", 0.1676, 0.7801, 0.8436], ["Ca", 0.3641, 0.5106, 0.6802], ["Ca", 0.1133, 0.9543, 0.6205], ["Ca", 0.4857, 0.8613, 0.5689], ["Ca", 0.8079, 0.1898, 0.9572], ["O", 0.4393, 0.4551, 0.4953], ["O", 0.1568, 0.5725, 0.8551], ["O", 0.0933, 0.5045, 0.5225], ["O", 0.7127, 0.2836, 0.6395], ["O", 0.0051, 0.5453, 0.7699], ["O", 0.3802, 0.6458, 0.9026], ["O", 0.3815, 0.3776, 0.3869], ["Ca", 0.528, 0.6056, 0.7635], ["Ca", 0.9632, 0.5478, 0.831], ["O", 0.8732, 0.5192, 0.6857], ["O", 0.7877, 0.0176, 0.8403], ["O", 0.5616, 0.7862, 0.4877], ["Ca", 0.5432, 0.6433, 0.8634], ["O", 0.2224, 0.3522, 0.6857], ["Ca", 0.0633, 0.2976, 0.5408], ["Ca", 0.3372, 0.4602, 0.869], ["Ca", 0.8906, 0.2095, 0.6125], ["O", 0.3771, 0.7222, 0.6645], ["O", 0.6957, 0.6327, 0.8096], ["O", 0.5391, 0.5394, 0.409], ["Ca", 0.5035, 0.2777, 0.5253], ["Ca", 0.2894, 0.4865, 0.5404], ["Ca", 0.3901, 0.8634, 0.9246], ["O", 0.904, 0.3823, 0.5758], ["O", 0.4623, 0.2937, 0.9652], ["Ca", 0.7699, 0.8042, 0.8338], ["O", 0.0526, 0.0641, 0.8665], ["O", 0.9363, 0.8997, 0.6524], ["O", 0.3051, 0.9136, 0.5935], ["O", 0.0089, 0.7803, 0.5035], ["Ca", 0.2543, 0.9793, 0.42], ["O", 0.9696, 0.7748, 0.8264], ["O", 0.5317, 0.0394, 0.6921], ["Ca", 0.0033, 0.9894, 0.4798], ["Ca", 0.4555, 0.9753, 0.4862], ["Ca", 0.1822, 0.6442, 0.9185], ["O", 0.244, 0.9782, 0.4848], ["Ca", 0.9714, 0.6355, 0.5587], ["O", 0.8352, 0.3995, 0.8515], ["Ca", 0.2468, 0.2628, 0.9528], ["Ca", 0.2539, 0.1923, 0.482], ["O", 0.6092, 0.4523, 0.5633], ["O", 0.3068, 0.2717, 0.8943], ["Ca", 0.8794, 0.1947, 0.8625], ["O", 0.7561, 0.9709, 0.96], ["O", 0.0426, 0.0271, 0.4153], ["O", 0.1557, 0.1311, 0.0078], ["O", 0.6627, 0.4479, 0.7524]]}, "definitions": "The barrier for holes is the channel's valence edge less the insulator's, and that for electrons is the insulator's conduction edge less the channel's. By our own rule, the glass's valence edge passes over one filled level for every 20 anions, which in oxides usually puts it 0.2 to 0.7 eV under the highest, and with nitrogen can put it further. Its conduction edge passes over up to as many empty levels that are spread over fewer than ten atoms.", "run_times": ["r²SCAN and HSE06 on the channel's crystal in our DFT code (8 atoms): 26 s on 16 vCPUs (Intel Xeon).", "melt, quench and vibrations of the glass with PET-MAD, 6 runs (112 atoms): 1,870 to 2,284 s each on 4 vCPUs (AMD EPYC).", "r²SCAN relaxation of the glass in our DFT code, 6 runs (112 atoms): 133 to 741 s each on 16 vCPUs (AMD EPYC).", "levels of the glass in our DFT code, once with HSE06 and twice with dielectric-dependent PBE0, 6 runs (112 atoms): 326 to 710 s each on 16 vCPUs (AMD EPYC, Intel Xeon).", "melt and quench of the insulator on the channel with PET-MAD, 10 runs (228 atoms): 492 to 1,192 s each on 16 vCPUs (AMD EPYC, Intel Xeon).", "r²SCAN relaxation of the stack in our DFT code, 10 runs (228 atoms): 151 to 983 s each on 16 vCPUs (AMD EPYC, Intel Xeon)."]}